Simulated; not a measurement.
{"formula": "BaLa4Cr4TiO15", "space_group": "C2/c", "property": "band gap", "method": {"name": "HSE06, without phonons or spin–orbit coupling", "program": "dft", "known_error": "In our tests on 44 magnetic insulators of 3d metals, HSE06 missed the measured gap, mostly an edge of absorption, by 0.7 eV on average, and was usually too wide."}, "notes": ["Excitations within a partly filled d shell can absorb light far below this gap.", "The remaining notes are on the crystal's structure and ground state.", "r²SCAN+U can choose the wrong magnetic order, or give one to a crystal that really has none."], "structure": {"cell": {"a": 9.548, "b": 27.598, "c": 5.518, "beta": 124.76}, "sites": [["Ba", "4e", 0, 0.2497, 0.25], ["La", "4e", 0, 0.0502, 0.25], ["La", "4e", 0, 0.4494, 0.25], ["La", "4e", 0, 0.6481, 0.25], ["La", "4e", 0, 0.8509, 0.25], ["Cr", "8f", 0.2494, 0.4507, 0.9994], ["Cr", "8f", 0.2487, 0.1487, 0.4943], ["Ti", "4c", 0.25, 0.25, 0], ["O", "4e", 0, 0.1516, 0.25], ["O", "4e", 0, 0.3596, 0.25], ["O", "4e", 0, 0.5592, 0.25], ["O", "4e", 0, 0.7564, 0.25], ["O", "4e", 0, 0.9593, 0.25], ["O", "8f", 0.2277, 0.4916, 0.6858], ["O", "8f", 0.2307, 0.1069, 0.1882], ["O", "8f", 0.2324, 0.0915, 0.6934], ["O", "8f", 0.2366, 0.297, 0.7284], ["O", "8f", 0.2366, 0.3071, 0.2041]], "relaxed_in": "r²SCAN+U (U = 1 eV on Cr and 1.4 eV on Ti)", "starting_structure": "a calculated one from the Materials Project"}, "values": {"band_gap_eV": 3.42, "gap_type": null, "least_direct_gap_eV": null, "sizes_of_the_largest_moments_within_atomic_spheres_μB": {"Cr": 2.39}}, "ground_state": {"method": "r²SCAN+U", "program": "dft", "energy_above_hull_meV_per_atom": 12, "band_gap_eV": 2.25, "magnetic_order": "antiferromagnetic"}, "notes_on_the_results": {"notes": ["Whether the gap is direct is left open, since the calculated cell, of 100 atoms, is nearly 10 copies of a smaller one, whose bands it folds together."]}, "run_times": {"this_property": ["HSE06 single point with band energies (100 atoms, 6 k-points, bands at 3 k-points, spin-polarised): 4.2 min on 32 vCPUs (AMD EPYC)."]}}